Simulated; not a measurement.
{"formula": "Ba6Nb5S17", "space_group": "P1", "property": "electric field gradients and quadrupole couplings", "method": {"name": "r²SCAN+rVV10", "program": "dft", "known_error": "In our tests on 74 crystals, none a known magnet or with a U, 83 quadrupole couplings lay typically 10% from the measured ones, but small ones can be far off, and in four salts with nearly degenerate d orbitals Fe's Mössbauer splittings were mostly 1.6 to 3 times too large."}, "notes": ["The gradients are for atoms at rest. Vzz is the tensor's principal value of largest size. A coupling is the size of eQVzz/h, for the isotope's tabulated quadrupole moment Q (Stone, IAEA, INDC(NDS)-0833, 2021). A site's number counts its element's sites in the structure's order.", "The gradients are those of the magnetic state, whose order, uneven filling of the orbitals or slight distortion can give a site a gradient or an asymmetry that the structure's symmetry forbids. Where it makes a site's atoms differ, the largest is given. An NQR line leaves out the hyperfine field of that order, which would split it.", "The remaining notes are on the crystal's structure and ground state.", "r²SCAN+rVV10 can choose the wrong magnetic order, or give one to a crystal that really has none."], "caution": "Some of these results are doubtful; see the notes after them.", "values": {"sites": {"Ba1": {"Vzz_1e21_V_per_m2": 3.46, "asymmetry": 0.68, "isotope": "137Ba", "quadrupole_coupling_size_MHz": 19.7, "highest_NQR_line_MHz": 10.6}, "Ba2": {"Vzz_1e21_V_per_m2": 3.57, "asymmetry": 0.4, "isotope": "137Ba", "quadrupole_coupling_size_MHz": 20.4, "highest_NQR_line_MHz": 10.5}, "Ba3": {"Vzz_1e21_V_per_m2": -1.99, "asymmetry": 0.56, "isotope": "137Ba", "quadrupole_coupling_size_MHz": 11.4, "highest_NQR_line_MHz": 5.97}, "Ba4": {"Vzz_1e21_V_per_m2": 4.23, "asymmetry": 0.73, "isotope": "137Ba", "quadrupole_coupling_size_MHz": 24.1, "highest_NQR_line_MHz": 13.1}, "Ba5": {"Vzz_1e21_V_per_m2": -4.73, "asymmetry": 0.63, "isotope": "137Ba", "quadrupole_coupling_size_MHz": 27.0, "highest_NQR_line_MHz": 14.4}, "Ba6": {"Vzz_1e21_V_per_m2": 2.15, "asymmetry": 0.07, "isotope": "137Ba", "quadrupole_coupling_size_MHz": 12.3, "highest_NQR_line_MHz": 6.14}, "Nb1": {"Vzz_1e21_V_per_m2": -13.4, "asymmetry": 0.14, "Vzz_axis": "at 53° to its shortest bond (to S)", "isotope": "93Nb", "quadrupole_coupling_size_MHz": 104, "highest_NQR_line_MHz": 17.2}, "Nb2": {"Vzz_1e21_V_per_m2": -9.96, "asymmetry": 0.35, "Vzz_axis": "at 58° to its shortest bond (to S)", "isotope": "93Nb", "quadrupole_coupling_size_MHz": 77.1, "highest_NQR_line_MHz": 12.7}, "Nb3": {"Vzz_1e21_V_per_m2": 5.35, "asymmetry": 0.59, "Vzz_axis": "at 87° to its shortest bond (to S)", "isotope": "93Nb", "quadrupole_coupling_size_MHz": 41.4, "highest_NQR_line_MHz": 6.7}, "Nb4": {"Vzz_1e21_V_per_m2": 14.7, "asymmetry": 0.35, "Vzz_axis": "at 90° to its shortest bond (to S)", "isotope": "93Nb", "quadrupole_coupling_size_MHz": 114, "highest_NQR_line_MHz": 18.8}, "Nb5": {"Vzz_1e21_V_per_m2": -14.0, "asymmetry": 0.22, "Vzz_axis": "at 55° to its shortest bond (to S)", "isotope": "93Nb", "quadrupole_coupling_size_MHz": 109, "highest_NQR_line_MHz": 18.0}, "S1": {"Vzz_1e21_V_per_m2": 2.79, "asymmetry": 0.43, "isotope": "33S", "quadrupole_coupling_size_MHz": 4.69, "highest_NQR_line_MHz": 2.42}, "S2": {"Vzz_1e21_V_per_m2": 1.21, "asymmetry": 0.59, "isotope": "33S", "quadrupole_coupling_size_MHz": 2.02, "highest_NQR_line_MHz": 1.07}, "S3": {"Vzz_1e21_V_per_m2": 2.31, "asymmetry": 0.21, "isotope": "33S", "quadrupole_coupling_size_MHz": 3.88, "highest_NQR_line_MHz": 1.95}, "S4": {"Vzz_1e21_V_per_m2": -1.25, "asymmetry": 0.26, "isotope": "33S", "quadrupole_coupling_size_MHz": 2.1, "highest_NQR_line_MHz": 1.06}, "S5": {"Vzz_1e21_V_per_m2": -2.14, "asymmetry": 0.62, "isotope": "33S", "quadrupole_coupling_size_MHz": 3.59, "highest_NQR_line_MHz": 1.9}, "S6": {"Vzz_1e21_V_per_m2": 2.07, "asymmetry": 0.03, "isotope": "33S", "quadrupole_coupling_size_MHz": 3.47, "highest_NQR_line_MHz": 1.74}, "S7": {"Vzz_1e21_V_per_m2": 1.54, "asymmetry": 0.25, "isotope": "33S", "quadrupole_coupling_size_MHz": 2.58, "highest_NQR_line_MHz": 1.31}, "S8": {"Vzz_1e21_V_per_m2": -1.32, "asymmetry": 0.4, "isotope": "33S", "quadrupole_coupling_size_MHz": 2.22, "highest_NQR_line_MHz": 1.14}, "S9": {"Vzz_1e21_V_per_m2": -2.73, "asymmetry": 0.97, "isotope": "33S", "quadrupole_coupling_size_MHz": 4.58, "highest_NQR_line_MHz": 2.62}, "S10": {"Vzz_1e21_V_per_m2": 3.1, "asymmetry": 0.88, "isotope": "33S", "quadrupole_coupling_size_MHz": 5.21, "highest_NQR_line_MHz": 2.92}, "S11": {"Vzz_1e21_V_per_m2": -3.8, "asymmetry": 0.3, "isotope": "33S", "quadrupole_coupling_size_MHz": 6.38, "highest_NQR_line_MHz": 3.24}, "S12": {"Vzz_1e21_V_per_m2": -2.88, "asymmetry": 0.07, "isotope": "33S", "quadrupole_coupling_size_MHz": 4.83, "highest_NQR_line_MHz": 2.42}, "S13": {"Vzz_1e21_V_per_m2": -3.3, "asymmetry": 0.48, "isotope": "33S", "quadrupole_coupling_size_MHz": 5.55, "highest_NQR_line_MHz": 2.88}, "S14": {"Vzz_1e21_V_per_m2": 1.22, "asymmetry": 0.45, "isotope": "33S", "quadrupole_coupling_size_MHz": 2.04, "highest_NQR_line_MHz": 1.05}, "S15": {"Vzz_1e21_V_per_m2": 3.3, "asymmetry": 0.98, "isotope": "33S", "quadrupole_coupling_size_MHz": 5.54, "highest_NQR_line_MHz": 3.18}, "S16": {"Vzz_1e21_V_per_m2": 1.83, "asymmetry": 0.09, "isotope": "33S", "quadrupole_coupling_size_MHz": 3.06, "highest_NQR_line_MHz": 1.53}, "S17": {"Vzz_1e21_V_per_m2": 1.34, "asymmetry": 1.0, "isotope": "33S", "quadrupole_coupling_size_MHz": 2.24, "highest_NQR_line_MHz": 1.29}}}, "structure": {"cell": {"a": 8.772, "b": 8.949, "c": 8.915, "alpha": 83.53, "beta": 82.62, "gamma": 84.69}, "sites": [["Ba", "1a", 0, 0, 0], ["Ba", "1a", 0.1486, 0.8399, 0.5011], ["Ba", "1a", 0.3308, 0.3667, 0.331], ["Ba", "1a", 0.494, 0.175, 0.8656], ["Ba", "1a", 0.6635, 0.6719, 0.6834], ["Ba", "1a", 0.8201, 0.519, 0.178], ["Nb", "1a", 0.0838, 0.4223, 0.7559], ["Nb", "1a", 0.2454, 0.6074, 0.9166], ["Nb", "1a", 0.4342, 0.7804, 0.118], ["Nb", "1a", 0.7703, 0.0938, 0.3866], ["Nb", "1a", 0.9028, 0.2568, 0.5981], ["S", "1a", 0.0051, 0.1944, 0.3319], ["S", "1a", 0.1616, 0.3425, 0.0069], ["S", "1a", 0.1564, 0.6768, 0.1708], ["S", "1a", 0.1719, 0.173, 0.6564], ["S", "1a", 0.3074, 0.0102, 0.1761], ["S", "1a", 0.3367, 0.8517, 0.8208], ["S", "1a", 0.3368, 0.5097, 0.6668], ["S", "1a", 0.494, 0.6827, 0.3541], ["S", "1a", 0.498, 0.5222, 0.0068], ["S", "1a", 0.643, 0.1889, 0.1839], ["S", "1a", 0.642, 0.3196, 0.519], ["S", "1a", 0.6676, 0.8534, 0.0056], ["S", "1a", 0.8039, 0.0047, 0.6632], ["S", "1a", 0.8262, 0.3257, 0.8549], ["S", "1a", 0.8303, 0.8468, 0.3404], ["S", "1a", 0.9847, 0.6752, 0.8395], ["S", "1a", 0.9811, 0.5141, 0.5091]], "relaxed_in": "r²SCAN+rVV10", "starting_structure": "a calculated one from the Materials Project"}, "ground_state": {"method": "r²SCAN+rVV10", "program": "dft", "energy_above_hull_meV_per_atom": 24, "magnetic_order": "antiferromagnetic", "kind_of_order_is_decided_in_this_method": false}, "notes_on_the_results": {"notes": ["By Löwdin's projections, Nb1's d orbitals hold 3.87 electrons, and dxy + dx²−y² − (dxz + dyz)/2 − dz² is −0.49, with z along the axis of Vzz; Nb4's d orbitals hold 3.90 electrons, and dxy + dx²−y² − (dxz + dyz)/2 − dz² is +0.10, with z along the axis of Vzz; Nb5's d orbitals hold 3.90 electrons, and dxy + dx²−y² − (dxz + dyz)/2 − dz² is −0.54, with z along the axis of Vzz. These counts move charge from anions to cations, so they compare only between sites with like neighbours, and to about 0.03 electron. A positive imbalance makes Vzz more positive, but uneven p orbitals, which aren't counted, often outweigh it.", "Where the asymmetry is near 1, Vzz's sign and axis say little.", "The remaining notes are on the crystal's structure and ground state.", "In r²SCAN+rVV10, a gap as narrow as this crystal's is often half the real one, or less."]}, "run_times": {"this_property": ["r²SCAN+rVV10 single point with electric field gradients (56 atoms, 72 k-points, spin-polarised): 12 min on 16 vCPUs (AMD EPYC).", "r²SCAN+rVV10 single point (56 atoms, 72 k-points, spin-polarised): 19 min on 16 vCPUs (AMD EPYC).", "Together these used 8.1 vCPU-hours."]}}